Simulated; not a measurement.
{"formula": "HgCdSeS", "space_group": "R3m", "property": "band gap under pressure", "method": {"name": "r²SCAN+rVV10, from cells of slightly less and more volume with the shape and atoms relaxed, at 0 K", "program": "dft", "known_error": "In our tests of r²SCAN on nine mostly stiff crystals without moments, the gap's dE/d ln V was on average 1.0 eV from the measured one and its dE/dP 7 meV per GPa, though a soft crystal's error per GPa can be many times that."}, "notes": ["The remaining notes are on the crystal's structure and ground state.", "The ground state's two gaps alone don't show whether spin–orbit coupling has inverted the bands."], "caution": "Some of these results are doubtful; see the notes after them.", "values": {"gap_slope_with_pressure_meV_per_GPa": 28.1, "gap_slope_with_log_volume_eV": -1.62, "least_direct_gap_slope_with_log_volume_eV": -1.62, "hydrostatic_bulk_modulus_GPa": 57.7}, "structure": {"cell": {"a": 4.239, "c": 20.782}, "sites": [["Hg", "3a", 0, 0, 0], ["Cd", "3a", 0, 0, 0.4917], ["Se", "3a", 0, 0, 0.6192], ["S", "3a", 0, 0, 0.1227]], "relaxed_in": "r²SCAN+rVV10", "starting_structure": "a calculated one from the Alexandria database"}, "ground_state": {"method": "r²SCAN+rVV10", "program": "dft", "energy_above_hull_meV_per_atom": 37, "band_gap_eV": 0.17, "band_gap_with_spin_orbit_eV": 0.09, "magnetic_order": "none"}, "notes_on_the_results": {"notes": ["With 1% less and more volume (steps of 0.01 in ln V), and the shape and atoms relaxed, the pressure changes by +0.59 and −0.56 GPa, which is a bulk modulus of 57.7 GPa. Each 1% of volume changes a by 0.34% and c by 0.33%.", "The r²SCAN+rVV10 gap changes by +16 meV when squeezed and by −16 meV when stretched, so dE/d ln V is −1.62 eV and dE/dP is 28.1 meV per GPa.", "The gap stays direct, so the least direct gap has nearly the same slope.", "Spin–orbit coupling may invert the bands, and these values, which leave it out, could then be far off.", "The remaining notes are on the crystal's structure and ground state.", "In r²SCAN+rVV10, a gap as narrow as this crystal's is often half the real one, or less."]}, "run_times": {"this_property": ["r²SCAN+rVV10 relaxation in a fixed cell, 5 runs (4 atoms, 392 k-points): from 7 s (1 step) to 15 s (4 steps) on 4 vCPUs (AMD EPYC), summing to 55 s.", "r²SCAN+rVV10 single point with band energies, 3 runs (4 atoms, 242 k-points, bands at 150 k-points): 13 to 15 s each on 4 vCPUs (AMD EPYC), summing to 42 s.", "Together these used 6.5 vCPU-minutes."]}}